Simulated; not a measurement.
{"formula": "InSiTe3", "space_group": "P-31m", "property": "point defect", "of": {"defect": "Sb on Te's site"}, "method": {"name": "r²SCAN+rVV10 supercell at one k-point, searched from several starting structures in PBEsol, corrected for its size, and set against HSE06's band edges", "program": "VASP 6.6.1, with our DFT code for the band edges and the permittivity, and pydefect 0.10.1 for the correction", "known_error": "Twenty-four acceptors' levels were 0.26 eV from measured ones on average, and mostly too deep; formation energies were 0.5 eV off for Schottky and Frenkel pairs, nearly all in halides, and a like calculation of neutral oxygen vacancies was 0.8 eV off."}, "notes": ["Charges from +1 to −1 were calculated, in a supercell of 50 atoms whose images lie 10.1 Å apart. There, at one mean-value k-point, away from Γ, VASP relaxed eight defect structures with PBEsol, and then, with r²SCAN+rVV10, the best at each charge that the defect held. A relaxation stops, often at its first step in the second functional, once it is predicted to gain under 4 meV more in the first or 8 meV in the second, and that gain is counted. One that runs out of steps may have up to 50 meV left. The size correction (after Kumagai and Oba) uses a static permittivity of 9 to 21 by axis.", "The remaining notes are on the crystal's structure and ground state.", "Without spin–orbit coupling, a narrow gap in r²SCAN+rVV10 of a compound of Sb, Te, Hg or Tl can be too wide as well as too narrow.", "With spin–orbit coupling a gap in r²SCAN+rVV10 is usually too narrow, so it needn't be nearer the real one than the gap without."], "caution": "Some of these results are doubtful; see the notes after them.", "values": {"host_band_gap_eV": 0.95, "stable_charges": [1, 0, -1], "transition_levels": [{"charges": "+1/0", "above_valence_band_eV": 0.2, "below_conduction_band_eV": 0.75}, {"charges": "0/-1", "above_valence_band_eV": 0.31, "below_conduction_band_eV": 0.64}], "formation_energy_with_fermi_level_at_valence_band_top_eV": {"+1": 0.84, "0": 1.05, "-1": 1.36}, "formation_energy_with_fermi_level_in_mid_gap_eV": 0.88, "growth_for_these_energies": {"favours_the_defect": "most", "chemical_potentials_from_elements_at_0_K_eV": {"Sb": 0.0, "Te": -0.29}, "in_equilibrium_with": ["elemental Sb", "elemental Si", "solid In₂Te₃ from our own calculations"]}, "unpaired_electrons": {"+1": 0, "0": 1, "-1": 0}, "capture_of_a_carrier": {"charge_before": 0, "captures": "electron", "zero_phonon_line_eV": 0.64, "relaxation_energy_eV": 0.15, "mean_phonon_energy_meV": 19, "huang_rhys_factor": 8.2, "classical_barrier_to_nonradiative_capture_eV": 0.39, "emission_peak_if_radiative_eV": 0.49, "emission_width_at_300_K_eV": 0.21}}, "structure": {"cell": {"a": 7.076, "c": 7.212}, "sites": [["In", "2c", "1/3", "2/3", 0], ["Si", "2e", 0, 0, 0.1602], ["Te", "6k", 0.3389, 0, 0.2627]], "relaxed_in": "r²SCAN+rVV10", "starting_structure": "a calculated one from the Materials Project"}, "ground_state": {"method": "r²SCAN+rVV10", "program": "our DFT code", "energy_above_hull_meV_per_atom": 0, "magnetic_order": "none"}, "notes_on_the_results": {"notes": ["Aligned by the mean electrostatic potential, HSE06's valence-band top lies 0.20 eV below r²SCAN+rVV10's, and its conduction-band bottom 0.11 eV above r²SCAN+rVV10's, whose gap is 0.64 eV with the supercell's settings. These values leave out spin–orbit coupling, which narrows the ground state's gap by 0.10 eV. Unless it is said below, a deep level stays put while those edges move, so its depth changes by that edge's shift.", "At a charge of −1, it has 1 Si at 2.55 Å and 2 In at 2.90 Å, where Te had 1 Si at 2.51 Å and 2 In at 3.01 Å. At a charge of 0, with one unpaired electron, it has 1 Si at 2.57 Å and 2 In at 2.96 to 3.01 Å, where Te had 1 Si at 2.51 Å and 2 In at 3.01 Å. At a charge of +1, it has 1 Si at 2.76 Å, 1 In at 2.81 Å and 1 Te at 2.97 Å, where Te had 1 Si at 2.51 Å and 2 In at 3.01 Å, and lies 1.2 Å off the site, and one In atom has moved 0.8 Å off its site.", "At a charge of 0 the defect can capture an electron from the conduction-band bottom, which frees 0.64 eV. The atoms then move, by 2.7 amu^½ Å in mass-weighted distance, and give 0.15 eV to phonons, so the emission peaks at 0.49 eV. Of that relaxation, 0.04 eV is the correction for the cell's size, mostly for the ions' polarisation beyond it. The motion and its forces are only those within the cell. By the forces that set off that motion, the phonons' mean energy is 19 meV, and so the Huang–Rhys factor is 8.2. That makes the band 0.13 eV wide at half its height in the cold, and 0.21 eV at 300 K. The two states' parabolas cross 0.39 eV up, which is the classical barrier to capture without light. Any error in HSE06's gap passes into these energies. Stiff modes rule the phonons' mean energy, so the Huang–Rhys factor is a lower bound. In our tests in GaN, this method's emission peaks were 0.15 to 0.9 eV too low.", "The charge 0 is stable by only 0.05 eV, which is within this method's error, so it may not be stable at all. Only the nearest neighbours are listed, so longer bonds may be left out."]}, "run_times": {"this_property": ["Our DFT code, r²SCAN single point, 2 runs (10 atoms): 5 s (4×4×4 k-mesh) and 7 s (150 k-points) on 4 vCPUs (AMD EPYC).", "Our DFT code, r²SCAN single point with band energies (10 atoms, 81 k-points, bands at 66 k-points): 5 s on 16 vCPUs (AMD EPYC).", "Our DFT code, r²SCAN single point with band energies, 4 runs (10 atoms): from 6 s (4×4×4 k-mesh, bands at 4 k-points) to 8 s (81 k-points, bands at 33 k-points) on 4 vCPUs (AMD EPYC), summing to 29 s.", "Our DFT code, HSE06 single point with band energies (10 atoms, 4×4×4 k-mesh, bands at 3 k-points): 86 s on 16 vCPUs (AMD EPYC).", "Our DFT code, r²SCAN DFPT Γ-point phonons, permittivity and Born charges with their ground state (10 atoms, 81 k-points, 192-point k-mesh for the density and further k-points of its own for the field's response): 76 s on 16 vCPUs (AMD EPYC).", "pydefect, finite-size charge corrections, 9 runs: 2 to 3 s each on 4 vCPUs (AMD EPYC), summing to 25 s.", "Its runs, timed or not, include those on the perfect crystal, and any on an element, but not those behind its hull of competing phases."]}}